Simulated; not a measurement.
{"formula": "Cu6PS5Br", "space_group": "R3c", "property": "orbital make-up of the electronic states", "method": {"name": "r²SCAN, with Löwdin's projections of the states", "program": "our DFT code", "known_error": "In our tests on 61 crystals, our DFT code and VASP agreed within 0.05 eV on a centre and 1 point on a share nine times in ten, but another choice of orbitals often changes a share by 10 to 60% of itself, and typically moves a centre by 0.1 eV, or by 0.3 for an early metal's d and 0.7 for a metal's p."}, "notes": ["Our DFT code projects the states on free atoms' orbitals, made orthogonal by Löwdin's method, and our own script averages over energy, so counts and shares are approximate.", "A shell's centre is the mean energy of the middle 80% of its filled states, over all its element's atoms, and its marks are the means around their 10% and 90% points. Its count includes its share of the bonds, so a formally empty shell has one too.", "Energies are from the valence-band top, and states are counted down to −12 eV, or −17 for P 3p, S 3p and Br 4p. A shell may have gaps between its marks, so its centre is a mean and needn't be a level. Weight in a distant band can pull a mark far out, and the centre too.", "The shares of the highest filled and the lowest empty state are means over any states that are degenerate with them. Those within 0.3 eV can differ, since a flatter band nearby can outweigh that state.", "These states are calculated without spin–orbit coupling, which would split Br 4p.", "The remaining notes are on the crystal's structure and ground state.", "A measured crystal that otherwise matches it is reported with a distortion to a lower symmetry, which the calculated one lacks.", "r²SCAN binds monovalent Cu in halides too weakly against divalent Cu and the metal, by 0.3 to 0.5 eV for each Cu atom in our tests against measurement. So it makes the real CuCl, CuBr and CuI unstable, and halides with less Cu too stable.", "r²SCAN puts Cu's and Ag's filled d levels too high, so such a compound's gap is typically 0.6 to 1.1 eV too narrow, and can close."], "caution": "Some of these results are doubtful; see the notes after them.", "structure": {"cell": {"a": 6.803, "c": 33.612}, "sites": [["Cu", "18b", 0.0166, 0.3955, 0], ["Cu", "18b", 0.1651, 0.3654, 0.0743], ["P", "6a", 0, 0, 0.2458], ["S", "6a", 0, 0, 0.1843], ["S", "6a", 0, 0, 0.3666], ["S", "18b", 0.0054, 0.4864, 0.9337], ["Br", "6a", 0, 0, 0.4956]], "relaxed_in": "r²SCAN", "starting_structure": "a measured one from the Crystallography Open Database"}, "values": {"filled_shells": {"Cu 3d": {"electrons_per_atom": 9.8, "centre_eV": -1.96, "lower_mark_eV": -3.7, "upper_mark_eV": -0.9}, "P 3p": {"electrons_per_atom": 2.9, "centre_eV": null, "lower_mark_eV": null, "upper_mark_eV": -3.2}, "S 3p": {"electrons_per_atom": 4.7, "centre_eV": -4.8, "lower_mark_eV": null, "upper_mark_eV": -1.0}, "Br 4p": {"electrons_per_atom": 5.6, "centre_eV": -3.48, "lower_mark_eV": -4.9, "upper_mark_eV": -1.1}}, "shares_within_0.3_eV_of_the_valence_band_top_percent": {"Cu 3d": 58, "S 3p": 30, "Br 4p": 7, "P 3p": 1, "the rest": 5}, "shares_within_0.3_eV_of_the_conduction_band_bottom_percent": {"S 3p": 42, "Cu 3d": 15, "P 3p": 3, "the rest": 40}, "shares_of_the_highest_filled_state_percent": {"Cu 3d": 56, "S 3p": 30, "Br 4p": 11, "the rest": 4}, "shares_of_the_lowest_empty_state_percent": {"S 3p": 42, "Cu 3d": 16, "the rest": 41}}, "ground_state": {"method": "r²SCAN", "program": "our DFT code", "energy_above_hull_meV_per_atom": 13, "magnetic_order": "none"}, "notes_on_the_results": {"notes": ["Part of P 3p lies far down, among the s bands, which pull its lower mark down to −14.9 eV, and can pull its centre too, which comes out at −8.91 eV, so neither is given as a value.", "Part of S 3p lies far down, among the s bands, which pull its lower mark down to −7.4 eV, so that isn't given as a value.", "The rest of the states lies in shells that aren't named, such as most elements' outer s, or in no orbital, as between the atoms. At the conduction-band bottom it is so large that the named shells are a poor description. Most metals' empty p shells aren't projected on, so their neighbours' counts and shares take in part of that weight.", "The remaining notes are on the crystal's structure and ground state.", "The crystal's relaxation began in space group Cc with 26 atoms in the primitive cell, and ended within 0.03 Å of the higher symmetry of space group R3c."]}, "run_times": {"this_property": ["Our DFT code, r²SCAN single point with density of states (26 atoms, 75 k-points, 500-point k-mesh for the density of states): 4.3 min on 16 vCPUs (Intel Xeon)."]}}